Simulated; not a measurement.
{"formula": "Sn2O3", "space_group": "R-3", "property": "point defect", "of": {"defect": "F on O's site"}, "method": {"name": "r²SCAN+rVV10 supercell at one k-point, searched from several starting structures in PBEsol, corrected for its size, and set against HSE06's band edges", "program": "VASP 6.6.1, with our DFT code for the band edges and the permittivity, and pydefect 0.10.1 for the correction", "known_error": "Twenty donors' levels were 0.15 eV from measured ones on average, but the seven deeper than 0.1 eV were 0.4 off and the worst 1.4; formation energies were 0.5 eV off for Schottky and Frenkel pairs, nearly all in halides, and a like calculation of neutral oxygen vacancies was 0.8 eV off."}, "notes": ["Charges from +1 to −3 were calculated, in a supercell of 60 atoms whose images lie 10.6 Å apart. There, at one mean-value k-point, away from Γ, VASP relaxed 21 defect structures with PBEsol, and then, with r²SCAN+rVV10, the best at each charge that the defect held. A relaxation stops, often at its first step in the second functional, once it is predicted to gain under 4 meV more in the first or 8 meV in the second, and that gain is counted. One that runs out of steps may have up to 50 meV left. The size correction (after Kumagai and Oba) uses a static permittivity of 7.6 to 10.1 by axis.", "A charge more negative than −1 would be unusual for this defect, and isn't counted. Its last electrons may be trapped on the host's atoms beside it. Whether a charge more negative than −1 is stable isn't known, since that turns on an energy that this method can't give.", "The remaining notes are on the crystal's structure and ground state.", "The gap in r²SCAN+rVV10 is typically 20 to 30% too narrow, by our tests."], "caution": "Some of these results are doubtful; see the notes after them.", "values": {"host_band_gap_eV": 3.21, "stable_charges": [1, -1], "further_charges_may_be_stable": true, "transition_levels": [{"charges": "+1/-1", "above_valence_band_eV": 1.75, "below_conduction_band_eV": 1.46}], "formation_energy_with_fermi_level_at_valence_band_top_eV": {"+1": -0.57, "0": 1.66, "-1": 2.94}, "formation_energy_with_fermi_level_in_mid_gap_eV": 1.03, "growth_for_these_energies": {"favours_the_defect": "most", "chemical_potentials_from_elements_at_0_K_eV": {"F": -3.66, "O": -2.93}, "in_equilibrium_with": ["the phases into which the crystal would decompose, in its place", "solid SnO₂ from the Materials Project", "solid SnF₂ from the Materials Project"]}, "capture_of_a_carrier": {"charge_before": 0, "captures": "electron", "zero_phonon_line_eV": 1.94, "relaxation_energy_eV": 1.15, "mean_phonon_energy_meV": 43, "huang_rhys_factor": 26.7, "classical_barrier_to_nonradiative_capture_eV": 0.13, "emission_peak_if_radiative_eV": 0.79, "emission_width_at_300_K_eV": 0.64}}, "structure": {"cell": {"a": 5.314, "c": 20.602}, "sites": [["Sn", "6c", 0, 0, 0.1072], ["Sn", "6c", 0, 0, 0.3331], ["O", "18f", 0.0009, 0.3472, 0.0541]], "relaxed_in": "r²SCAN+rVV10", "starting_structure": "a calculated one from the Open Quantum Materials Database"}, "ground_state": {"method": "r²SCAN+rVV10", "program": "our DFT code", "energy_above_hull_meV_per_atom": 85, "magnetic_order": "none"}, "notes_on_the_results": {"notes": ["Aligned by the mean electrostatic potential, HSE06's valence-band top lies 0.26 eV below r²SCAN+rVV10's, and its conduction-band bottom 0.31 eV above r²SCAN+rVV10's, whose gap is 2.64 eV with the supercell's settings. These values leave out spin–orbit coupling, which hardly changes the ground state's gap. Unless it is said below, a deep level stays put while those edges move, so its depth changes by that edge's shift.", "The level (+1/−1) takes more than one electron at once (negative U), and there the charge 0 lies 0.48 eV higher.", "At a charge of +1, it has 3 Sn at 2.19 to 2.42 Å, where O had 3 Sn at 2.06 to 2.14 Å. At a charge of −1, it has 1 Sn at 2.03 Å, where O had 3 Sn at 2.06 to 2.14 Å (of which 2 Sn are now 3.07 to 3.18 Å away), and lies 1.4 Å off the site, and one Sn atom has moved 0.8 Å away from the defect's site. At a charge of −2, with one unpaired electron and 42% of the atoms' spin on two Sn, it has 1 Sn at 2.04 Å, where O had 3 Sn at 2.06 to 2.14 Å (of which 2 Sn are now 3.17 to 3.26 Å away), and lies 1.6 Å off the site, and one Sn atom has moved 0.8 Å away from the defect's site. At a charge of −3, it has 1 Sn at 2.04 Å, where O had 3 Sn at 2.06 to 2.14 Å (of which 2 Sn are now 3.18 to 3.32 Å away), and lies 1.7 Å off the site, and one Sn atom has moved 0.8 Å away from the defect's site.", "These energies put the crystal 85 meV per atom above its competing phases of other formulas, so it is taken as level with them, which narrows the chemical potentials' range or fixes them.", "At a charge of 0 the defect can capture an electron from the conduction-band bottom, which frees 1.94 eV. The atoms then move, by 5.4 amu^½ Å in mass-weighted distance, and give 1.15 eV to phonons, so the emission peaks at 0.79 eV. Of that relaxation, 0.22 eV is the correction for the cell's size, mostly for the ions' polarisation beyond it. The motion and its forces are only those within the cell. By the forces that set off that motion, the phonons' mean energy is 43 meV, and so the Huang–Rhys factor is 27. That makes the band 0.52 eV wide at half its height in the cold, and 0.64 eV at 300 K. The two states' parabolas cross 0.13 eV up, which is the classical barrier to capture without light. Any error in HSE06's gap passes into these energies. This capture is at the level (0/−1), 1.28 eV above the valence-band top and 1.94 eV below the conduction-band bottom. That isn't among the levels above, since the state at a charge of 0 misses being stable by 0.48 eV where it comes nearest. In that state, with one unpaired electron and 53% of the atoms' spin on one O and two Sn, it has 3 Sn at 2.13 to 2.54 Å, where O had 3 Sn at 2.06 to 2.14 Å, and lies 0.6 Å off the site. Stiff modes rule the phonons' mean energy, so the Huang–Rhys factor is a lower bound. In our tests in GaN, this method's emission peaks were 0.15 to 0.9 eV too low.", "These numbers aren't settled, and are only for information. With the Fermi level at the valence-band top, the formation energy came out at 5.97 eV at a charge of −2 and 9.08 eV at −3. Counted from the valence-band top, the runs put the level (−1/−2) at 3.04 eV and the level (−2/−3) at 3.11 eV.", "F₂ and O₂ are taken as no richer than at 1000 K and 1 bar, and all else is at 0 K. With the Fermi level less than 0.57 eV above the valence-band top, or less than 0.28 eV below the conduction-band bottom, its energy is below zero, so it would form until it had pushed the Fermi level back. No growth is in equilibrium with so unstable a crystal. Its own atoms' chemical potentials are on average 0.08 eV higher than those that are used, and one element's may be many times that, which would shift the formation energies, but not the levels.", "Only the nearest neighbours are listed, so longer bonds may be left out. HSE06 often makes so wide a gap too narrow, by a few tenths of an eV or, in the widest, by over 2 eV, so levels may lie further from one edge or both than is given, and one just inside the true gap may be missed. The edges' error also passes into the formation energies of charged states, and of those with a shallow or localised carrier.", "The remaining notes are on the crystal's structure and ground state.", "Only estimates put some other structures of this formula higher, so one may still be lower. They rest partly on a stored DFT result in our DFT code's r²SCAN, shifted by a fit to the scale of our DFT code's r²SCAN+rVV10, and partly on a structure that a learned potential relaxed, and DFT didn't."]}, "run_times": {"this_property": ["Our DFT code, r²SCAN single point, 2 runs (10 atoms): 5 s (81 k-points) and 8 s (245 k-points) on 4 vCPUs (Intel Xeon).", "Our DFT code, r²SCAN single point with band energies, 4 runs (10 atoms): from 4 s (128 k-points, bands at 4 k-points) to 9 s (81 k-points, bands at 69 k-points) on 4 vCPUs, summing to 27 s.", "Our DFT code, HSE06 single point with band energies (10 atoms, 81 k-points, bands at 3 k-points): 69 s on 16 vCPUs (AMD EPYC).", "Our DFT code, r²SCAN DFPT Γ-point phonons, permittivity and Born charges with their ground state (10 atoms, 81 k-points, further k-points of its own for the field's response): 35 s on 4 vCPUs (Intel Xeon 6975P-C).", "pydefect, finite-size charge corrections, 24 runs: 2 to 3 s each on 4 vCPUs (AMD EPYC), summing to 57 s.", "Its runs, timed or not, include those on the perfect crystal, and any on an element, but not those behind its hull of competing phases."]}}